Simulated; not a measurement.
{"series": "addition to dangling bonds, as the site changes (reaction: SiH₂(g) → SiH₂*; crystal: Si; face: (001)-2×1; cover of the other sites: none; site's atoms: Ge and Ge)", "what_changes": "the site", "about": "These values are gathered from the members' own records, and the series may have further members that aren't given here. A pair of members is compared in the methods that have both. The methods disagree on it if two put it in opposite orders, each by more than any stated margin, and it's otherwise too close to tell if one is within that margin. Signs are counted likewise. A percentage is null where the mean size is within the margin. Agreement between methods doesn't show that they're right.", "quantities": [{"quantity": "the largest rise on the whole way from the reactants to the products, any desorption included, in eV", "methods_and_checks": ["Plane-wave PAW DFT on slabs in the DFT code, with no zero-point terms. A learned potential proposed the structures, r²SCAN+rVV10 converged them, and any other method is a single point on those. This sort of step missed our check against measurements. Against the measured activation energy of acetylene's sticking on Si(001), with zero-point terms added and the lowest of our mechanisms, r²SCAN+rVV10 was 0.50 eV too low (311% of its size). On the same structures the error was 0.48 eV (302%) in HSE06-D3(BJ), 0.41 eV (255%) in rev-vdW-DF2, 0.01 eV (6%) in RPBE. An apparent activation energy of sticking is only a rough measure of the saddle's energy from the gas. RPBE has no dispersion term, so can put a state that dispersion binds, as it does a large adsorbed molecule, far too high. The methods' agreement is therefore also counted without it."], "members": [{"member": "at neighbouring atoms of two dimers in one row (bare Ge and bare Ge)", "note": "No saddle was found. Its own record lists a doubt.", "r²SCAN+rVV10": 0.0}, {"member": "at the two atoms of one dimer (bare Ge and bare Ge)", "note": "No saddle was found. Its own record lists a doubt.", "r²SCAN+rVV10": 0.0}]}, {"quantity": "the reaction energy, in eV", "methods_and_checks": ["Plane-wave PAW DFT on slabs in the DFT code, with no zero-point terms. A learned potential proposed the structures, r²SCAN+rVV10 converged them, and any other method is a single point on those. This sort of step missed our check against measurements. Against the measured activation energy of acetylene's sticking on Si(001), with zero-point terms added and the lowest of our mechanisms, r²SCAN+rVV10 was 0.50 eV too low (311% of its size). On the same structures the error was 0.48 eV (302%) in HSE06-D3(BJ), 0.41 eV (255%) in rev-vdW-DF2, 0.01 eV (6%) in RPBE. An apparent activation energy of sticking is only a rough measure of the saddle's energy from the gas. RPBE has no dispersion term, so can put a state that dispersion binds, as it does a large adsorbed molecule, far too high. The methods' agreement is therefore also counted without it."], "members": [{"member": "at neighbouring atoms of two dimers in one row (bare Ge and bare Ge)", "note": "Its own record lists a doubt.", "r²SCAN+rVV10": -3.26, "HSE06-D3(BJ)": -3.2, "rev-vdW-DF2": -2.63, "RPBE": -2.25}, {"member": "at the two atoms of one dimer (bare Ge and bare Ge)", "note": "Its own record lists a doubt.", "r²SCAN+rVV10": -3.27, "HSE06-D3(BJ)": -3.2, "rev-vdW-DF2": -2.79, "RPBE": -2.42}], "agreement": {"margin": 0.03, "all methods but RPBE": {"on_each_member's_sign": {"agree": 2, "disagree": 0}, "on_each_pair's_order": {"agree": 0, "disagree": 0, "too_close_to_tell": 1}}, "all methods": {"on_each_member's_sign": {"agree": 2, "disagree": 0}, "on_each_pair's_order": {"agree": 0, "disagree": 0, "too_close_to_tell": 1}}, "HSE06-D3(BJ) against r²SCAN+rVV10": {"on_each_member's_sign": {"agree": 2, "disagree": 0}, "on_each_pair's_order": {"agree": 0, "disagree": 0, "too_close_to_tell": 1}, "mean_difference": 0.065, "mean_absolute_difference_as_percent_of_the_mean_size": 2.0, "mean_absolute_difference_in_changes_between_members_as_percent_of_their_mean_size": null}, "rev-vdW-DF2 against r²SCAN+rVV10": {"on_each_member's_sign": {"agree": 2, "disagree": 0}, "on_each_pair's_order": {"agree": 0, "disagree": 0, "too_close_to_tell": 1}, "mean_difference": 0.555, "mean_absolute_difference_as_percent_of_the_mean_size": 17.0, "mean_absolute_difference_in_changes_between_members_as_percent_of_their_mean_size": null}, "RPBE against r²SCAN+rVV10": {"on_each_member's_sign": {"agree": 2, "disagree": 0}, "on_each_pair's_order": {"agree": 0, "disagree": 0, "too_close_to_tell": 1}, "mean_difference": 0.93, "mean_absolute_difference_as_percent_of_the_mean_size": 28.5, "mean_absolute_difference_in_changes_between_members_as_percent_of_their_mean_size": null}}}]}